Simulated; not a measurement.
{"formula": "Lu2Pd2O7", "space_group": "Fd-3m", "property": "refractive index and optical absorption", "method": {"name": "r²SCAN by independent particles, moved to HSE06's gap, without excitons, local fields, phonons or spin–orbit coupling", "program": "dft", "known_error": "In our tests on 54 crystals with direct gaps over 1.2 eV, it missed the refractive index measured below the gap by 3% on average, while Abbe numbers were about a quarter too high, and absorption near the edge was often only half the measured."}, "notes": ["r²SCAN puts lutetium's filled 4f level too high, so it may form the valence top here or mix into it, where a real crystal's doesn't.", "If this gap lies between the filled and the empty d levels of Pd, excitations within that shell can absorb light far below it.", "The onsets share the error of HSE06's gap. We have no test on such crystals, and in our tests on nine compounds of Pd, Pt or Ir without moments, none an oxide, fluoride or chloride, HSE06 missed the measured gap by 0.3 eV on average, either way.", "Coordinates of k are in the reciprocal axes of the conventional cell.", "The remaining notes are on the crystal's structure and ground state.", "In our tests on compounds of Rh, Ir, Pd, Pt or Au with oxygen or a halogen, the gap in r²SCAN was typically 30 to 50% narrower than HSE06's, which may itself be too wide."], "structure": {"origin_choice": 2, "cell": {"a": 10.034}, "sites": [["Lu", "16c", 0, 0, 0], ["Pd", "16d", 0.5, 0.5, 0.5], ["O", "8a", 0.125, 0.125, 0.125], ["O", "48f", 0.409, 0.125, 0.125]], "relaxed_in": "r²SCAN", "starting_structure": "a guess, made by putting other elements into another crystal's structure, and relaxing or resizing it with learned potentials"}, "values": {"refractive_index_at_long_wavelengths": 2.64, "electronic_permittivity": 6.95, "refractive_index_at_589_nm": 2.85, "abbe_number": 9.1, "onset_of_direct_absorption_at_1_per_μm_eV": 3.16, "onset_above_band_gap_eV": 0.35, "onset_of_direct_absorption_at_10_per_μm_eV": 3.28, "direct_absorption_at_589_nm_per_μm": 0, "efficiency_of_an_ideal_solar_cell_0.5_μm_thick_by_direct_absorption_percent": 3.0}, "ground_state": {"method": "r²SCAN", "program": "dft", "energy_above_hull_meV_per_atom": 0, "magnetic_order": "none"}, "notes_on_the_results": {"notes": ["Every transition is moved up by 1.13 eV, which makes the least direct gap 3.01 eV, as in HSE06. The band gap in HSE06 is 2.81 eV, and without phonons nothing is absorbed between the two.", "The transition across r²SCAN's least direct gap, at a point near k = (0.45, 0, 0), is forbidden or nearly so: its Kane energy 2|p|²/m is under 0.01 eV. The first transition at that point whose mean Kane energy is 1 eV or more lies 0.60 eV higher.", "Up to 10 eV, the mean ε₂, smoothed by 0.1 eV, has peaks of 14 at 4.4 eV, 7.4 at 5.8 eV and 2.9 at 8.8 eV.", "Sunlight (AM1.5G) offers 3.0 mA/cm² above the band gap of 2.81 eV, of which a film 500 nm thick on a mirror, with no reflection at its front, absorbs 1.3 by direct transitions. With only the radiative loss of a perfect absorber with that gap, a film's efficiency would be 3.0%."]}, "run_times": {"this_property": ["HSE06 single point with band energies (22 atoms, 4×4×4 k-mesh, bands at 1 k-point): 50 s on 16 vCPUs (Intel Xeon).", "r²SCAN single point with independent-particle optics (22 atoms, 4×4×4 k-mesh, 227 bands, k·p interpolation between the k-points): 6.8 min on 4 vCPUs (Intel Xeon).", "r²SCAN single point with independent-particle optics (22 atoms, 4×4×4 k-mesh, 1 k-point for the optics, 70 empty bands): 25 s on 4 vCPUs (Intel Xeon).", "Together these used 42 vCPU-minutes."]}}